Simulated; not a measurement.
{"formula": "Li2SO4", "space_group": "Cmcm", "property": "relaxed structure and formation energy", "method": {"name": "r²SCAN", "program": "dft", "known_error": "On oxides and halides in our tests, it missed measured formation enthalpies by 0.07 eV per atom and volumes by 1% on average. Its competing phases and elements may have used one too. Put on one zero, their energies agreed within 0.13 meV per atom in nine of ten, but about one magnetic run in fifty ended in another state."}, "notes": ["A learned potential took the relaxation's first steps, and DFT finished it. No distortion of lower symmetry was looked for, except any that an order of spins or orbitals brings, so the crystal may be unstable against one.", "The hull is built from a list of measured and predicted phases of these elements, in the same method. Most of those were relaxed by a learned potential and then loosely by DFT, which in a few left the potential's cell as it was.", "A label such as Li1 counts that element's sites, in the structure's order.", "The formation energy is relative to bcc Li, orthorhombic S₈ and O₂ molecules.", "A real form can lie above another if it is made at high pressure or temperature. DFT can also misrank two forms, as r²SCAN puts rutile above anatase, and hcp Co above bcc.", "The gap in r²SCAN is typically 20 to 30% too narrow, by our tests."], "caution": "Some of these results are doubtful; see the notes after them.", "values": {"formation_energy_eV_per_atom": -2.009, "energy_above_hull_meV_per_atom": 35, "cohesive_energy_eV_per_atom": 4.5, "band_gap_eV": 7.1, "gap_is_direct": false, "least_direct_gap_eV": 7.43, "density_g_per_cm3": 2.69, "volume_Å3_per_atom": 9.7, "magnetic_order": "none", "dimensions_of_bonding": 3, "is_polar": false, "nearest_neighbours_Å": {"S–O": 1.47, "Li–O": 1.96}, "neighbours": {"Li1": "6 O (2 at 2.04 and 4 at 2.19 Å) [LiO₆ octahedron]", "Li2": "4 O (2 at 1.96 and 2 at 2.08 Å) [LiO₄, with angles of 70, 105 and 142°]", "S": "4 O (2 at 1.47 and 2 at 1.49 Å)", "O1": "1 S at 1.47 Å and 2 Li at 1.96 and 2.04 Å", "O2": "1 S at 1.49 Å and 3 Li (1 at 2.08 and 2 at 2.19 Å)"}, "shortest_distances_of_other_pairs_Å": {"Li–Li": 3.05}, "lowest_mixture_of_other_formulas": [{"formula": "Li6O(SO4)2", "space_group": "Fm-3m", "share_of_atoms": 0.607, "formation_energy_eV_per_atom": -1.986, "structure_is_by_analogy": true}, {"formula": "Li2S2O7", "space_group": "Pnma", "share_of_atoms": 0.393, "formation_energy_eV_per_atom": -1.769, "structure_is_from": "the Materials Project"}], "energy_above_that_mixture_meV_per_atom": -108}, "measured": ["Measured on Li2SO4 (P21/c): density 2221 kg/m³.", "Measured on Li2SO4 (P21/c): density 2.22 g/cm³ (given as specific gravity).", "Measured on Li2SO4 (P21/c): density 2.22 g/cm³ (298 K).", "Measured on Li2SO4 (P21/c): formation enthalpy -1434.4 kJ/mol (298 K).", "Measured on Li2SO4 (P21/c): formation enthalpy -1434.4 kJ/mol, or -2.1238 eV/atom (298 K).", "Measured on Li2SO4 (A): formation enthalpy -342.8 kcal/mol (298 K).", "Measured on Li2SO4 (P21/c): volume 11.70 Å³/atom (diffraction)."], "structure": {"cell": {"a": 5.483, "b": 8.121, "c": 6.1}, "sites": [["Li", "4a", 0, 0, 0], ["Li", "4c", 0, 0.3271, 0.25], ["S", "4c", 0, 0.6467, 0.25], ["O", "8f", 0, 0.2484, 0.5535], ["O", "8g", 0.2181, 0.5369, 0.25]], "relaxed_in": "r²SCAN", "before_relaxation": {"source": "a calculated one from the Materials Project", "space_group": "Cmcm", "cell": {"a": 5.559, "b": 8.243, "c": 6.211}, "sites": [["Li", "4a", 0, 0, 0], ["Li", "4c", 0, 0.3251, 0.25], ["S", "4c", 0, 0.6466, 0.25], ["O", "8f", 0, 0.2492, 0.5557], ["O", "8g", 0.217, 0.5378, 0.25]]}}, "notes_on_the_results": {"notes": ["Through its 6 O, Li1 shares edges with 2 Li, and corners with 6 Li (Li–O–Li 100 to 107°) and 6 S. Through its 4 O, Li2 shares an edge with 1 S, and corners with 6 Li (Li–O–Li 100 to 107°) and 2 S. Through its 4 O, S shares an edge with 1 Li, and corners with 8 Li.", "The crystal lies 35 meV per atom above another structure of this formula, a measured one (COD 2106816) in space group P2_1/c. That structure has a formation energy of −2.043 eV per atom and 11.7 Å³ per atom, and is listed with 28 atoms in its primitive cell. On its own mesh of k-points, that structure's gap is 6.9 eV in r²SCAN.", "The relaxed crystal is itself among the listed phases, one from the Materials Project, and the Materials Project or the COD lists a sample in its space group.", "No moments survive from a start with parallel spins.", "The band gap is indirect, from the zone-boundary point k = (0, 1, 0) to Γ. The least direct gap lies at Γ. Here k is in the reciprocal axes of the conventional cell."]}, "run_times": {"relaxation_and_ground_state": ["r²SCAN single point, 2 runs (14 atoms): 9 s (72 k-points, spin-polarised) and 11 s (320 k-points) on 4 vCPUs (AMD EPYC).", "r²SCAN relaxation (14 atoms, 72 k-points, 6 steps): 10 s on 4 vCPUs (AMD EPYC).", "r²SCAN single point with band energies, 2 runs (14 atoms, 60 k-points): 8 s (bands at 8 k-points) and 13 s (bands at 78 k-points) on 4 vCPUs (AMD EPYC).", "Together these used 3.4 vCPU-minutes."]}}